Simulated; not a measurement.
{"formula": "Au2AgSb", "space_group": "Pmmm", "property": "relaxed structure and formation energy", "method": {"name": "r²SCAN", "program": "dft", "known_error": "On compounds other than oxides and halides in our tests, it missed measured formation enthalpies by 0.06 eV per atom and volumes by 1.6% on average. Its competing phases and elements may have used any of our builds. Put on one zero, their energies agreed within 0.13 meV per atom in nine of ten, but about one magnetic run in fifty ended in another state."}, "notes": ["A learned potential took the relaxation's first steps, and DFT finished it. No distortion of lower symmetry was looked for, except any that an order of spins or orbitals brings, so the crystal may be unstable against one.", "The values with spin–orbit coupling rest on a further run, with no atom moved. All the others leave it out.", "The hull is built from a list of measured and predicted phases of these elements, in the same method. Most of those were relaxed by a learned potential and then loosely by DFT, which in a few left the potential's cell as it was.", "In our tests the cohesive energies of 22 transition metals missed by 0.4 eV per atom on average, and a compound carries its elements' errors in proportion.", "The states at the Fermi level are averaged over about 0.1 eV.", "The formation energy is relative to fcc Au, fcc Ag and rhombohedral Sb.", "Our list of phases has no other structure of this formula, so none was compared."], "values": {"formation_energy_eV_per_atom": 0.004, "energy_above_hull_meV_per_atom": 71, "cohesive_energy_eV_per_atom": 3.06, "band_gap_eV": 0.0, "states_at_fermi_level_per_eV_per_atom": 0.35, "unenhanced_sommerfeld_coefficient_mJ_per_K2_per_mol_of_atoms": 0.83, "density_g_per_cm3": 12.56, "volume_Å3_per_atom": 20.61, "magnetic_order": "none", "formation_energy_with_spin_orbit_eV_per_atom": 0.012, "band_gap_with_spin_orbit_eV": 0.0, "states_at_fermi_level_with_spin_orbit_per_eV_per_atom": 0.37, "dimensions_of_bonding": 3, "is_polar": false, "nearest_neighbours_Å": {"Au–Sb": 2.82, "Au–Ag": 2.87}, "neighbours": {"Au": "2 Sb at 2.82 Å, 4 Ag at 2.87 Å and 3 Au (1 at 2.95 and 2 at 3.01 Å)", "Ag": "8 Au at 2.87 Å and 2 Ag at 3.01 Å", "Sb": "4 Au at 2.82 Å and 2 Sb at 3.01 Å"}, "shortest_distances_of_other_pairs_Å": {"Ag–Sb": 3.83}, "lowest_mixture_of_other_formulas": [{"formula": "Ag2Au3", "space_group": "P4/m", "share_of_atoms": 0.625, "formation_energy_eV_per_atom": -0.071, "structure_is_from": "OQMD"}, {"formula": "AuSb2", "space_group": "Pa-3", "share_of_atoms": 0.375, "formation_energy_eV_per_atom": -0.059, "structure_is_from": "the Materials Project"}], "energy_above_that_mixture_meV_per_atom": 71}, "structure": {"cell": {"a": 3.014, "b": 3.881, "c": 7.047}, "sites": [["Au", "2q", 0, 0, 0.2092], ["Ag", "1f", 0.5, 0.5, 0], ["Sb", "1g", 0, 0.5, 0.5]], "relaxed_in": "r²SCAN", "before_relaxation": {"source": "a calculated one from the Alexandria database", "space_group": "Pmmm", "cell": {"a": 2.992, "b": 4.042, "c": 6.964}, "sites": [["Au", "2q", 0, 0, 0.2122], ["Ag", "1f", 0.5, 0.5, 0], ["Sb", "1g", 0, 0.5, 0.5]]}}, "notes_on_the_results": {"notes": ["No lower state came from starting with parallel or opposed spins."]}, "run_times": {"relaxation_and_ground_state": ["The learned potential PET-MAD, first guess at the structure, which DFT may not use (4 atoms): 11 s on 4 vCPUs (AMD EPYC).", "r²SCAN single point, 12 runs: from 6 s (4 atoms, 432 k-points, light settings) to 16 s (8 atoms, 196 k-points, spin-polarised, light settings) on 4 vCPUs (AMD EPYC), summing to 2.0 min.", "r²SCAN relaxation (4 atoms, 448 k-points, 6 steps): 20 s on 4 vCPUs (AMD EPYC).", "r²SCAN relaxation (4 atoms, 2,520 k-points, 5 steps): 16 s on 16 vCPUs (AMD EPYC).", "r²SCAN single point with band energies (4 atoms, 504 k-points, bands at 438 k-points): 11 s on 4 vCPUs (AMD EPYC).", "r²SCAN single point with density of states (4 atoms, 1,600 k-points): 23 s on 4 vCPUs (AMD EPYC).", "r²SCAN+SOC single point with density of states (4 atoms, 1,600 k-points): 33 s on 16 vCPUs (AMD EPYC).", "Together these used 25 vCPU-minutes."]}}